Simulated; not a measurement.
{"formula": "Zr2CoGe2", "space_group": "C2/m", "property": "electric field gradients and quadrupole couplings", "method": {"name": "r²SCAN", "program": "dft", "known_error": "In our tests on 74 crystals, none a known magnet or with a U, 83 quadrupole couplings lay typically 10% from the measured ones, but small ones can be far off, and in four salts with nearly degenerate d orbitals Fe's Mössbauer splittings were mostly 1.6 to 3 times too large."}, "notes": ["The gradients are for atoms at rest. Vzz is the tensor's principal value of largest size. A coupling is the size of eQVzz/h, for the isotope's tabulated quadrupole moment Q (Stone, IAEA, INDC(NDS)-0833, 2021). A site's number counts its element's sites in the structure's order.", "The gradients are those of the magnetic state, whose order, uneven filling of the orbitals or slight distortion can give a site a gradient or an asymmetry that the structure's symmetry forbids. Where it makes a site's atoms differ, the largest is given. An NQR line leaves out the hyperfine field of that order, which would split it.", "The remaining notes are on the crystal's structure and ground state.", "r²SCAN puts the magnetic metals Cr, Fe and Co too low in energy beside many of their compounds, so one that has been made can seem unstable, most of all where that element is among its competing phases.", "r²SCAN can give a metal moments that are too large, or that the real one lacks, and can choose the wrong order."], "values": {"sites": {"Zr1": {"Vzz_1e21_V_per_m2": 2.15, "asymmetry": 0.36, "isotope": "91Zr", "quadrupole_coupling_size_MHz": 9.16, "highest_NQR_line_MHz": 2.68}, "Zr2": {"Vzz_1e21_V_per_m2": 4.2, "asymmetry": 0.72, "isotope": "91Zr", "quadrupole_coupling_size_MHz": 17.9, "highest_NQR_line_MHz": 4.96}, "Co": {"Vzz_1e21_V_per_m2": 4.71, "asymmetry": 0.52, "Vzz_axis": "at 90° to its shortest bond (to Ge)", "isotope": "59Co", "quadrupole_coupling_size_MHz": 47.8, "highest_NQR_line_MHz": 9.96}, "Ge1": {"Vzz_1e21_V_per_m2": 8.3, "asymmetry": 0.59, "isotope": "73Ge", "quadrupole_coupling_size_MHz": 39.3, "highest_NQR_line_MHz": 6.37}, "Ge2": {"Vzz_1e21_V_per_m2": 8.37, "asymmetry": 0.23, "isotope": "73Ge", "quadrupole_coupling_size_MHz": 39.7, "highest_NQR_line_MHz": 6.58}}}, "structure": {"cell": {"a": 9.978, "b": 3.997, "c": 9.621, "beta": 118.28}, "sites": [["Zr", "4i", -0.0026, 0, 0.1716], ["Zr", "4i", 0.1853, 0, 0.5995], ["Co", "4i", 0.2779, 0, 0.1293], ["Ge", "4i", 0.352, 0, 0.925], ["Ge", "4i", 0.4816, 0, 0.6247]], "relaxed_in": "r²SCAN", "starting_structure": "a calculated one, made by putting other elements into a structure from the Materials Project or the Crystallography Open Database and relaxing it with the learned potential PET-OMat"}, "ground_state": {"method": "r²SCAN", "program": "dft", "energy_above_hull_meV_per_atom": 3, "magnetic_order": "antiferromagnetic"}, "notes_on_the_results": {"notes": ["By Löwdin's projections, Co's d orbitals hold 7.92 electrons, and dxy + dx²−y² − (dxz + dyz)/2 − dz² is +0.11, with z along the axis of Vzz. These counts move charge from anions to cations, so they compare only between sites with like neighbours, and to about 0.03 electron. A positive imbalance makes Vzz more positive, but uneven p orbitals, which aren't counted, often outweigh it.", "At Zr1, Zr2, Ge1 and Ge2, a coarser mesh of k-points may change the gradient by up to a quarter, or by 0.04 × 10²¹ V/m² where it is small."]}, "run_times": {"this_property": ["r²SCAN single point with electric field gradients, 2 runs (20 atoms, spin-polarised): 2.4 min (270 k-points) and 4.6 min (576 k-points) on 16 vCPUs (AMD EPYC).", "r²SCAN single point (20 atoms, 270 k-points, spin-polarised): 2.5 min on 16 vCPUs (AMD EPYC).", "Together these used 2.5 vCPU-hours."]}}